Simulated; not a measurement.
{"formula": "C2H7K2NO13V2", "space_group": "P-1", "property": "Bader charges", "method": {"name": "r²SCAN+U+rVV10 (U = 1 eV on V), with Bader's analysis of the density", "program": "our DFT code", "known_error": "In our tests on over 100 crystals, our DFT code's and VASP's mean charges of an element differed by 0.01 e in the median, and by about 0.3 e at most, in perchlorates, where our DFT code's match a calculation with all the electrons."}, "notes": ["Sites are numbered by element in the order of the structure's list, and are given only where an element's atoms differ by 0.05 e or more.", "A Bader charge is not an oxidation state: in a salt it's usually smaller, and in an alloy it also counts how the atoms share the space.", "Our own script averages the atoms' charges, and gives any maximum of the density on a bond between two like atoms of a non-metal or metalloid to those atoms.", "The remaining notes are on the crystal's structure and ground state.", "In our tests on oxides, the gap in r²SCAN with a U missed measured ones by 0.5 eV on average, and was about as often too wide as too narrow."], "structure": {"cell": {"a": 7.538, "b": 7.839, "c": 11.692, "alpha": 71.99, "beta": 72.96, "gamma": 65.67}, "sites": [["K", "2i", 0.2096, 0.4505, 0.0752], ["K", "2i", 0.2805, 0.2205, 0.5131], ["V", "2i", 0.1839, 0.6331, 0.6278], ["V", "2i", 0.3166, 0.8018, 0.8109], ["C", "2i", 0.2842, 0.7644, 0.23], ["C", "2i", 0.4601, 0.5839, 0.2543], ["O", "2i", 0.0246, 0.4853, 0.7117], ["O", "2i", 0.0419, 0.8756, 0.833], ["O", "2i", 0.0872, 0.3158, 0.3316], ["O", "2i", 0.1356, 0.8983, 0.5776], ["O", "2i", 0.1363, 0.6758, 0.8281], ["O", "2i", 0.1747, 0.2395, 0.9476], ["O", "2i", 0.2519, 0.5788, 0.4949], ["O", "2i", 0.2877, 0.059, 0.7495], ["O", "2i", 0.3277, 0.7972, 0.611], ["O", "2i", 0.3528, 0.7525, 0.9486], ["O", "2i", 0.4087, 0.4109, 0.7025], ["O", "2i", 0.4588, 0.443, 0.2241], ["O", "2i", 0.4905, 0.9362, 0.7159], ["N", "2i", 0.2487, 0.8988, 0.3052], ["H", "2i", 0.1124, 0.157, 0.0119], ["H", "2i", 0.1141, 1.0077, 0.2955], ["H", "2i", 0.1532, 0.7258, 0.2496], ["H", "2i", 0.2386, 0.8291, 0.396], ["H", "2i", 0.3109, 0.832, 0.1328], ["H", "2i", 0.225, 0.1823, 0.8761], ["H", "2i", 0.3587, 0.9585, 0.2824]], "relaxed_in": "r²SCAN+U+rVV10 (U = 1 eV on V)", "starting_structure": "a measured one from the Crystallography Open Database"}, "values": {"mean_charges_e": {"K": 0.89, "V": 2.24, "C": 1.02, "O": -0.78, "N": -1.17, "H": 0.43}, "charges_of_unlike_sites_e": {"C1": 0.3, "C2": 1.74, "O1": -0.55, "O2": -0.57, "O3": -0.57, "O4": -0.56, "O5": -0.6, "O6": -1.25, "O7": -0.91, "O8": -0.56, "O9": -0.62, "O10": -0.89, "O11": -1.23, "O12": -1.25, "O13": -0.6, "H1": 0.61, "H2": 0.51, "H3": 0.11, "H4": 0.5, "H5": 0.12, "H6": 0.62, "H7": 0.53}, "mean_basin_volumes_Å3": {"K": 19.9, "V": 6.5, "C": 6.3, "O": 14.5, "N": 12.4, "H": 3.2}}, "ground_state": {"method": "r²SCAN+U+rVV10", "program": "our DFT code", "energy_above_hull_meV_per_atom": 447, "magnetic_order": "none"}, "run_times": {"this_property": ["Our DFT code, r²SCAN+U+rVV10 single point with Bader charges (54 atoms, 80 k-points): 95 s on 16 vCPUs (Intel Xeon)."]}}